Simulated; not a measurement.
{"formula": "NiCoP2S6", "space_group": "C2", "property": "band gap", "method": {"name": "HSE06, without phonons or spin–orbit coupling", "program": "dft", "known_error": "In our tests on 44 magnetic insulators of 3d metals, HSE06 missed the measured gap, mostly an edge of absorption, by 0.7 eV on average, and was usually too wide."}, "notes": ["Whether the gap is direct is judged in the zone of the magnetic cell, which is twice as large as the crystal's primitive cell and folds its bands.", "HSE06 can open a false gap in a magnetic chalcogenide, pnictide or intermetallic compound of V, Cr, Fe, Co or Ni that is really a metal, or make a real gap far too wide: in one of our tests three times the measured one.", "Excitations within a partly filled d shell can absorb light far below this gap.", "The remaining notes are on the crystal's structure and ground state.", "r²SCAN+rVV10 can choose the wrong magnetic order, or give one to a crystal that really has none."], "values": {"band_gap_eV": 2.87, "gap_type": "indirect, but nearly direct", "least_direct_gap_eV": 2.89}, "structure": {"cell": {"a": 5.844, "b": 10.13, "c": 6.621, "beta": 107.02}, "sites": [["Ni", "2a", 0, 0, 0], ["Co", "2a", 0, 0.3334, 0], ["P", "4c", 0.0579, 0.6665, 0.1712], ["S", "4c", 0.2405, 0.164, 0.2414], ["S", "4c", 0.2544, 0.4977, 0.241], ["S", "4c", 0.253, 0.3378, 0.7584]], "relaxed_in": "r²SCAN+rVV10", "starting_structure": "a calculated one from the Alexandria database"}, "ground_state": {"method": "r²SCAN+rVV10", "program": "dft", "energy_above_hull_meV_per_atom": 26, "band_gap_eV": 1.05, "magnetic_order": "antiferromagnetic"}, "run_times": {"this_property": ["HSE06 single point with band energies (20 atoms, 18 k-points, bands at 8 k-points, spin-polarised): 49 s on 16 vCPUs (AMD EPYC)."]}}